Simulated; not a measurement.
{"formula": "La2Pd5Ge", "space_group": "I4mm", "property": "orbital make-up of the electronic states", "method": {"name": "r²SCAN, with Löwdin's projections of the states", "program": "our DFT code", "known_error": "In our tests on 61 crystals, our DFT code and VASP agreed within 0.05 eV on a centre and 1 point on a share nine times in ten, but another choice of orbitals often changes a share by 10 to 60% of itself, and typically moves a centre by 0.1 eV, or by 0.3 for an early metal's d and 0.7 for a metal's p."}, "notes": ["Our DFT code projects the states on free atoms' orbitals, made orthogonal by Löwdin's method, and our own script averages over energy, so counts and shares are approximate.", "A shell's centre is the mean energy of the middle 80% of its filled states, over all its element's atoms, and its marks are the means around their 10% and 90% points. Its count includes its share of the bonds, so a formally empty shell has one too.", "Energies are from the Fermi level, and states are counted down to −12 eV, or −17 for La 5d, Ge 4s and Ge 4p. A shell may have gaps between its marks, so its centre is a mean and needn't be a level. Weight in a distant band can pull a mark far out, and the centre too.", "Densities of states are of both spins, and are converged to about 5%, except beside narrow peaks and in dips. Those at the Fermi level are averaged over about 0.1 eV, so beside a steep edge they take in its tail.", "The rest of the states lies in shells that aren't named, such as most elements' outer s, or in no orbital, as between the atoms. Most metals' empty p shells aren't projected on, so their neighbours' counts and shares take in part of that weight.", "The d shell of La is wide enough to take in part of the neighbours' states, so its weight in the filled states and at the Fermi level can be too high.", "The f shell of La is empty in the free atom, so its count is mixed in from other states, and its weight in the filled states and at the Fermi level depends much on the projection."], "structure": {"cell": {"a": 6.157, "c": 8.559}, "sites": [["La", "4b", 0, 0.5, 0], ["Pd", "2a", 0, 0, -0.0017], ["Pd", "8c", 0.222, 0.222, 0.7454], ["Ge", "2a", 0, 0, 0.3059]], "relaxed_in": "r²SCAN", "starting_structure": "a calculated one from the Alexandria database"}, "values": {"filled_shells": {"La 5d": {"electrons_per_atom": 1.9, "centre_eV": -2.99, "lower_mark_eV": -4.8, "upper_mark_eV": -0.6}, "La 4f": {"electrons_per_atom": 0.2, "centre_eV": -2.43, "lower_mark_eV": -4.1, "upper_mark_eV": -0.3}, "Pd 4d": {"electrons_per_atom": 9.3, "centre_eV": -3.1, "lower_mark_eV": -4.4, "upper_mark_eV": -1.7}, "Ge 4s": {"electrons_per_atom": 1.4, "centre_eV": -8.83, "lower_mark_eV": -9.4, "upper_mark_eV": -3.3}, "Ge 4p": {"electrons_per_atom": 3.0, "centre_eV": -2.69, "lower_mark_eV": -4.9, "upper_mark_eV": -0.2}}, "states_at_the_fermi_level_per_eV_per_atom": null, "mean_states_per_eV_per_atom_in_ranges_from_the_fermi_level": {"−1.5 to 0 eV": 0.51, "−0.3 to 0 eV": 0.83, "0 to 0.3 eV": 0.051, "0 to 1.5 eV": 0.43}, "shares_at_the_fermi_level_percent": {"Pd 4d": 36, "Ge 4p": 33, "La 5d": 12, "La 4f": 3, "Ge 4s": 3, "the rest": 13}, "states_at_the_fermi_level_per_eV_per_atom_of_its_element": null}, "ground_state": {"method": "r²SCAN", "program": "our DFT code", "energy_above_hull_meV_per_atom": 88, "magnetic_order": "none"}, "notes_on_the_results": {"notes": ["No value is given for the states at the Fermi level, since the states vary too steeply with energy there for an average to describe them.", "Within 1.5 eV of the Fermi level the density of states, per eV and atom and averaged over about 0.1 eV, is highest (1.07) at +1.45 eV. Within 1.5 eV of the Fermi level it is lowest (0.051) at +0.15 eV."]}, "run_times": {"this_property": ["Our DFT code, r²SCAN single point with density of states (8 atoms, 8×8×8 k-mesh, 15×15×15 k-mesh for the density of states): 32 s on 16 vCPUs (AMD EPYC)."]}}